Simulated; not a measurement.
{"series": "recombinative desorption, as the cover of the other sites changes (reaction: H* + H* → H₂(g); crystal: Ge; face: (001)-2×1; strain: strained by +1.5% in its plane; at the two atoms of one dimer (Ge–H and Ge–H))", "what_changes": "the cover of the other sites", "about": "These values are gathered from the members' own records, and the series may have further members that aren't given here. A pair of members is compared in the methods that have both. The methods disagree on it if two put it in opposite orders, each by more than any stated margin, and it's otherwise too close to tell if one is within that margin. Signs are counted likewise. A percentage is null where the mean size is within the margin. Agreement between methods doesn't show that they're right.", "quantities": [{"quantity": "the barrier from the lowest earlier minimum on the surface to the saddle, in eV", "methods_and_checks": [{"for": ["H"], "about": "Plane-wave PAW DFT on slabs in the DFT code, with no zero-point terms. A learned potential proposed the structures, r²SCAN+rVV10 converged them, and any other method is a single point on those. This sort of step missed our check against measurements. Against 6 measured barriers to the desorption of H₂ from Si, Ge and diamond, and of HCl and HBr from Ge, with zero-point terms added and the lowest of our mechanisms for each, r²SCAN+rVV10 was off by 0.33 eV on average (15% of their mean size), and too high in 4. On the same structures the error was 0.34 eV (15%) in HSE06-D3(BJ), 0.43 eV (19%) in rev-vdW-DF2, 0.49 eV (21%) in RPBE. Of 8 differences over 0.3 eV between those cases, r²SCAN+rVV10 had the right sign in 8, and was off by 0.63 eV (39%) on average. Most of the references rest on desorption peaks with an assumed prefactor, and are uncertain by about 15%. The largest misses, on diamond, are each for one mechanism. RPBE has no dispersion term, so can put a state that dispersion binds, as it does a large adsorbed molecule, far too high. The methods' agreement is therefore also counted without it. A value “on a cluster” is a hybrid's on the slab, corrected to the named method on a cluster that is cut from it, and so isn't independent of that hybrid's."}, {"for": ["none"], "about": "Plane-wave PAW DFT on slabs in the DFT code, with no zero-point terms. A learned potential proposed the structures, r²SCAN+rVV10 converged them, and any other method is a single point on those. This sort of step missed our check against measurements. Against 6 measured barriers to the desorption of H₂ from Si, Ge and diamond, and of HCl and HBr from Ge, with zero-point terms added and the lowest of our mechanisms for each, r²SCAN+rVV10 was off by 0.33 eV on average (15% of their mean size), and too high in 4. On the same structures the error was 0.34 eV (15%) in HSE06-D3(BJ), 0.43 eV (19%) in rev-vdW-DF2, 0.49 eV (21%) in RPBE. Of 8 differences over 0.3 eV between those cases, r²SCAN+rVV10 had the right sign in 8, and was off by 0.63 eV (39%) on average. Most of the references rest on desorption peaks with an assumed prefactor, and are uncertain by about 15%. The largest misses, on diamond, are each for one mechanism. RPBE has no dispersion term, so can put a state that dispersion binds, as it does a large adsorbed molecule, far too high. The methods' agreement is therefore also counted without it."}], "members": [{"member": "H", "r²SCAN+rVV10": 2.1, "HSE06-D3(BJ)": 2.15, "rev-vdW-DF2": 1.78, "RPBE": 1.86, "ωB97M-V on a cluster": 2.49}, {"member": "none", "r²SCAN+rVV10": 1.95, "HSE06-D3(BJ)": 2.01, "rev-vdW-DF2": 1.69, "RPBE": 1.76}], "agreement": {"margin": 0.03, "all methods but RPBE and ωB97M-V on a cluster": {"on_each_member's_sign": {"agree": 2, "disagree": 0}, "on_each_pair's_order": {"agree": 1, "disagree": 0}}, "all methods": {"on_each_member's_sign": {"agree": 2, "disagree": 0}, "on_each_pair's_order": {"agree": 1, "disagree": 0}}, "HSE06-D3(BJ) against r²SCAN+rVV10": {"on_each_member's_sign": {"agree": 2, "disagree": 0}, "on_each_pair's_order": {"agree": 1, "disagree": 0}, "mean_difference": 0.055, "mean_absolute_difference_as_percent_of_the_mean_size": 2.7, "mean_absolute_difference_in_changes_between_members_as_percent_of_their_mean_size": 6.7}, "rev-vdW-DF2 against r²SCAN+rVV10": {"on_each_member's_sign": {"agree": 2, "disagree": 0}, "on_each_pair's_order": {"agree": 1, "disagree": 0}, "mean_difference": -0.29, "mean_absolute_difference_as_percent_of_the_mean_size": 14.3, "mean_absolute_difference_in_changes_between_members_as_percent_of_their_mean_size": 40.0}, "RPBE against r²SCAN+rVV10": {"on_each_member's_sign": {"agree": 2, "disagree": 0}, "on_each_pair's_order": {"agree": 1, "disagree": 0}, "mean_difference": -0.215, "mean_absolute_difference_as_percent_of_the_mean_size": 10.6, "mean_absolute_difference_in_changes_between_members_as_percent_of_their_mean_size": 33.3}}}, {"quantity": "the largest rise on the whole way from the reactants to the products, any desorption included, in eV", "methods_and_checks": [{"for": ["H"], "about": "Plane-wave PAW DFT on slabs in the DFT code, with no zero-point terms. A learned potential proposed the structures, r²SCAN+rVV10 converged them, and any other method is a single point on those. This sort of step missed our check against measurements. Against 6 measured barriers to the desorption of H₂ from Si, Ge and diamond, and of HCl and HBr from Ge, with zero-point terms added and the lowest of our mechanisms for each, r²SCAN+rVV10 was off by 0.33 eV on average (15% of their mean size), and too high in 4. On the same structures the error was 0.34 eV (15%) in HSE06-D3(BJ), 0.43 eV (19%) in rev-vdW-DF2, 0.49 eV (21%) in RPBE. Of 8 differences over 0.3 eV between those cases, r²SCAN+rVV10 had the right sign in 8, and was off by 0.63 eV (39%) on average. Most of the references rest on desorption peaks with an assumed prefactor, and are uncertain by about 15%. The largest misses, on diamond, are each for one mechanism. RPBE has no dispersion term, so can put a state that dispersion binds, as it does a large adsorbed molecule, far too high. The methods' agreement is therefore also counted without it. A value “on a cluster” is a hybrid's on the slab, corrected to the named method on a cluster that is cut from it, and so isn't independent of that hybrid's."}, {"for": ["none"], "about": "Plane-wave PAW DFT on slabs in the DFT code, with no zero-point terms. A learned potential proposed the structures, r²SCAN+rVV10 converged them, and any other method is a single point on those. This sort of step missed our check against measurements. Against 6 measured barriers to the desorption of H₂ from Si, Ge and diamond, and of HCl and HBr from Ge, with zero-point terms added and the lowest of our mechanisms for each, r²SCAN+rVV10 was off by 0.33 eV on average (15% of their mean size), and too high in 4. On the same structures the error was 0.34 eV (15%) in HSE06-D3(BJ), 0.43 eV (19%) in rev-vdW-DF2, 0.49 eV (21%) in RPBE. Of 8 differences over 0.3 eV between those cases, r²SCAN+rVV10 had the right sign in 8, and was off by 0.63 eV (39%) on average. Most of the references rest on desorption peaks with an assumed prefactor, and are uncertain by about 15%. The largest misses, on diamond, are each for one mechanism. RPBE has no dispersion term, so can put a state that dispersion binds, as it does a large adsorbed molecule, far too high. The methods' agreement is therefore also counted without it."}], "members": [{"member": "H", "r²SCAN+rVV10": 2.1, "HSE06-D3(BJ)": 2.15, "rev-vdW-DF2": 1.78, "RPBE": 1.86, "ωB97M-V on a cluster": 2.49}, {"member": "none", "r²SCAN+rVV10": 1.95, "HSE06-D3(BJ)": 2.01, "rev-vdW-DF2": 1.69, "RPBE": 1.76}], "agreement": {"margin": 0.03, "all methods but RPBE and ωB97M-V on a cluster": {"on_each_member's_sign": {"agree": 2, "disagree": 0}, "on_each_pair's_order": {"agree": 1, "disagree": 0}}, "all methods": {"on_each_member's_sign": {"agree": 2, "disagree": 0}, "on_each_pair's_order": {"agree": 1, "disagree": 0}}, "HSE06-D3(BJ) against r²SCAN+rVV10": {"on_each_member's_sign": {"agree": 2, "disagree": 0}, "on_each_pair's_order": {"agree": 1, "disagree": 0}, "mean_difference": 0.055, "mean_absolute_difference_as_percent_of_the_mean_size": 2.7, "mean_absolute_difference_in_changes_between_members_as_percent_of_their_mean_size": 6.7}, "rev-vdW-DF2 against r²SCAN+rVV10": {"on_each_member's_sign": {"agree": 2, "disagree": 0}, "on_each_pair's_order": {"agree": 1, "disagree": 0}, "mean_difference": -0.29, "mean_absolute_difference_as_percent_of_the_mean_size": 14.3, "mean_absolute_difference_in_changes_between_members_as_percent_of_their_mean_size": 40.0}, "RPBE against r²SCAN+rVV10": {"on_each_member's_sign": {"agree": 2, "disagree": 0}, "on_each_pair's_order": {"agree": 1, "disagree": 0}, "mean_difference": -0.215, "mean_absolute_difference_as_percent_of_the_mean_size": 10.6, "mean_absolute_difference_in_changes_between_members_as_percent_of_their_mean_size": 33.3}}}, {"quantity": "the reaction energy, in eV", "methods_and_checks": [{"for": ["H"], "about": "Plane-wave PAW DFT on slabs in the DFT code, with no zero-point terms. A learned potential proposed the structures, r²SCAN+rVV10 converged them, and any other method is a single point on those. This sort of step missed our check against measurements. Against 6 measured barriers to the desorption of H₂ from Si, Ge and diamond, and of HCl and HBr from Ge, with zero-point terms added and the lowest of our mechanisms for each, r²SCAN+rVV10 was off by 0.33 eV on average (15% of their mean size), and too high in 4. On the same structures the error was 0.34 eV (15%) in HSE06-D3(BJ), 0.43 eV (19%) in rev-vdW-DF2, 0.49 eV (21%) in RPBE. Of 8 differences over 0.3 eV between those cases, r²SCAN+rVV10 had the right sign in 8, and was off by 0.63 eV (39%) on average. Most of the references rest on desorption peaks with an assumed prefactor, and are uncertain by about 15%. The largest misses, on diamond, are each for one mechanism. RPBE has no dispersion term, so can put a state that dispersion binds, as it does a large adsorbed molecule, far too high. The methods' agreement is therefore also counted without it. A value “on a cluster” is a hybrid's on the slab, corrected to the named method on a cluster that is cut from it, and so isn't independent of that hybrid's."}, {"for": ["none"], "about": "Plane-wave PAW DFT on slabs in the DFT code, with no zero-point terms. A learned potential proposed the structures, r²SCAN+rVV10 converged them, and any other method is a single point on those. This sort of step missed our check against measurements. Against 6 measured barriers to the desorption of H₂ from Si, Ge and diamond, and of HCl and HBr from Ge, with zero-point terms added and the lowest of our mechanisms for each, r²SCAN+rVV10 was off by 0.33 eV on average (15% of their mean size), and too high in 4. On the same structures the error was 0.34 eV (15%) in HSE06-D3(BJ), 0.43 eV (19%) in rev-vdW-DF2, 0.49 eV (21%) in RPBE. Of 8 differences over 0.3 eV between those cases, r²SCAN+rVV10 had the right sign in 8, and was off by 0.63 eV (39%) on average. Most of the references rest on desorption peaks with an assumed prefactor, and are uncertain by about 15%. The largest misses, on diamond, are each for one mechanism. RPBE has no dispersion term, so can put a state that dispersion binds, as it does a large adsorbed molecule, far too high. The methods' agreement is therefore also counted without it."}], "members": [{"member": "H", "r²SCAN+rVV10": 1.4, "HSE06-D3(BJ)": 1.4, "rev-vdW-DF2": 0.97, "RPBE": 0.87, "ωB97M-V on a cluster": 1.51}, {"member": "none", "r²SCAN+rVV10": 1.25, "HSE06-D3(BJ)": 1.21, "rev-vdW-DF2": 0.83, "RPBE": 0.7}], "agreement": {"margin": 0.03, "all methods but RPBE and ωB97M-V on a cluster": {"on_each_member's_sign": {"agree": 2, "disagree": 0}, "on_each_pair's_order": {"agree": 1, "disagree": 0}}, "all methods": {"on_each_member's_sign": {"agree": 2, "disagree": 0}, "on_each_pair's_order": {"agree": 1, "disagree": 0}}, "HSE06-D3(BJ) against r²SCAN+rVV10": {"on_each_member's_sign": {"agree": 2, "disagree": 0}, "on_each_pair's_order": {"agree": 1, "disagree": 0}, "mean_difference": -0.02, "mean_absolute_difference_as_percent_of_the_mean_size": 1.5, "mean_absolute_difference_in_changes_between_members_as_percent_of_their_mean_size": 26.7}, "rev-vdW-DF2 against r²SCAN+rVV10": {"on_each_member's_sign": {"agree": 2, "disagree": 0}, "on_each_pair's_order": {"agree": 1, "disagree": 0}, "mean_difference": -0.425, "mean_absolute_difference_as_percent_of_the_mean_size": 32.1, "mean_absolute_difference_in_changes_between_members_as_percent_of_their_mean_size": 6.7}, "RPBE against r²SCAN+rVV10": {"on_each_member's_sign": {"agree": 2, "disagree": 0}, "on_each_pair's_order": {"agree": 1, "disagree": 0}, "mean_difference": -0.54, "mean_absolute_difference_as_percent_of_the_mean_size": 40.8, "mean_absolute_difference_in_changes_between_members_as_percent_of_their_mean_size": 13.3}}}]}